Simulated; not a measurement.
{"formula": "Ba2ScTcO6", "space_group": "C2/m", "property": "magnetic ground state among collinear orders", "method": {"name": "r²SCAN", "program": "dft", "known_error": "On oxides and halides that come out as metals without a U in our tests, it told rightly whether a magnet has a net moment or is an antiferromagnet in 25 of 44, and gave moments to 32 of 38 that have no magnetic order. Its competing phases and elements may have used any of our builds. Put on one zero, their energies agreed within 0.13 meV per atom in nine of ten, but about one magnetic run in fifty ended in another state."}, "notes": ["The moments are spins alone, and a site's is that within a sphere whose radius is about 0.4 of its atom's shortest bond. That holds only a third to three quarters of a 4d or 5d ion's spin.", "A label such as Tc1 counts that element's sites, in the structure's order.", "Without a U, r²SCAN can turn an insulating oxide or halide with moments into a metal.", "r²SCAN can give a metal moments that are too large, or that the real one lacks, and can choose the wrong order."], "caution": "Some of these results are doubtful; see the notes after them.", "structure": {"cell": {"a": 10.145, "b": 5.848, "c": 10.19, "beta": 108.88}, "sites": [["Ba", "4i", 0.1291, 0, 0.387], ["Ba", "4i", 0.2822, 0, 0.8527], ["Sc", "4i", 0.405, 0, 0.2158], ["Tc", "2a", 0, 0, 0], ["Tc", "2d", 0, 0.5, 0.5], ["O", "4i", 0.2038, 0, 0.1082], ["O", "4i", 0.3855, 0, 0.6168], ["O", "8j", 0.0318, 0.2389, 0.8774], ["O", "8j", 0.1176, 0.2708, 0.6228]], "relaxed_in": "r²SCAN", "starting_structure": "a calculated one from the Alexandria database"}, "values": {"magnetic_order": "antiferromagnetic", "kind_of_order_is_decided_in_this_method": false, "net_moment_μB_per_formula_unit": 0.0, "site_moments_μB": {"Tc1": [1.36, -1.36], "Tc2": [0.76, -0.76], "O4": [0.05, -0.05], "O3": [0.03, -0.03], "O1": [0.05, -0.05]}, "list_of_orders": [{"order": "parallel spins", "energy_meV_per_magnetic_atom": 0}, {"order": "spins opposed in none of the Tc–Tc pairs at 5.85 Å and half at 5.88 Å", "energy_meV_per_magnetic_atom": 12.1}, {"order": "the ground state's order (spins opposed in 2/3 of the Tc–Tc pairs at 5.85 Å and 1/3 at 5.88 Å)", "energy_meV_per_magnetic_atom": 12.2}, {"order": "spins opposed in 1/3 of the Tc–Tc pairs at 5.85 Å and 1/3 at 5.88 Å", "energy_meV_per_magnetic_atom": 14.3}]}, "ground_state": {"method": "r²SCAN", "program": "dft", "energy_above_hull_meV_per_atom": 20}, "notes_on_the_results": {"notes": ["By their coarse meshes of k-points, the list's energies can be several meV off.", "The crystal's relaxation began in space group R-3m with 20 atoms in the primitive cell, and didn't keep that symmetry.", "The magnetic order is undecided, since the lowest states are too close to rank with confidence. One of them has a net moment of 2.0 μB per formula unit, and the values are for another. Spins are opposed in 2/3 of the Tc1–Tc1 pairs at 5.85 Å and in 2/3 of the Tc2–Tc2 pairs at 5.85 Å. The spins form alternating (100) layers, 4.8 Å apart.", "This is the lowest state found from 11 collinear starts. The list's distances and energies, per Tc, are from rougher runs with fewer k-points, on the structure relaxed from parallel spins. With the two compared states relaxed and with the full k-points, this state lies 0.4 meV per Tc below parallel spins. The list leaves out further states, from +17.1 up.", "This order ends lower than in the list, after a relaxation that shifts atoms by up to 0.12 Å."]}}